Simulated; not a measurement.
{"material": "amorphous Tm₀.₆Ta₀.₄O₁.₉ on GaN", "family": "amorphous insulators on GaN and silicon carbide", "design": {"channel": "GaN", "host": "Tm", "guest": "Ta", "share": 0.4, "nitrogen": 0}, "what": "one cell of amorphous Tm₀.₆Ta₀.₄O₁.₉", "formula": "Ta14Tm20O65", "method": "Quenched from the melt with the learned potential PET-MAD, which also gave the vibrations, and relaxed with its cell in r²SCAN (our DFT code). The gap with vibrations is from one snapshot, so its difference from the gap at rest is noisy. A gap is at Γ. It passes over one filled level for every 20 anions, and up to as many empty ones that are spread over fewer than ten atoms. The optical permittivity is from r²SCAN in VASP.", "check_against_measurements": {"summary": "Barriers for holes were compared with 18 photoemission values from three groups, mostly of simple oxides on GaN. A change of insulator within one group's values was 0.63 eV off, against 1.03 eV for predicting no change, but among the metal oxides alone it was hardly better than predicting no change. Barriers for electrons failed the same check (1.6 eV off, no better than no change), and oxynitrides, the interface's own dipole and the other properties are unchecked.", "properties": {"barrier for holes": {"bar": "missed, with an error in a change of 0.63 eV, where 0.5 was allowed and predicting no change gives 1.03", "least_change_taken_as_resolved": "0.65 eV"}}, "failed": {"barrier for electrons": "an error in a change of 1.63 eV, against a bar of 0.50 and 1.60 for predicting no change"}}, "known_limit": "Against 12 measured cases on GaN and SiC, ten of this method's conduction edges were within about 0.8 eV, as often high as low. MgO's was about 3 eV too low, and that of an oxide of Al and Ti 1.5 eV too high. So a change in the barrier for electrons between insulators was no better than predicting none. Where our DFT code holds a lanthanide's 4f shell in the core, it uses pslibrary's PAW files with an added f projector. That projector was set by agreement with VASP, so a repeat in VASP isn't wholly independent.", "caveats": ["The learned potential treated Tm as Lu. DFT has Tm with its 4f shell in the core, so the edges leave out any 4f levels.", "By our own rule, a cell is partly crystallised if its cations' strongest Bragg peak is over half a perfect crystal's. Glassy ones have 0.15 to 0.4 of it, and some lie between.", "The hybrid's gaps of these glasses can miss those of real films by about 2 eV either way. Silica's is 9.9 eV against a measured 8.9 (Afanas'ev and Stesmans, 2000), and MgO's barriers on GaN are 2.3 eV for holes and 0.1 for electrons, against a measured 1.2 and 2.8 (Supardan and colleagues, 2019)."], "quench_ps": 14.7, "partly_crystallised": false, "density_g_cm3": 8.598, "optical_permittivity_zz": 3.939, "gap_ev": {"r2scan": 4.202, "hse06": 5.289, "dielectric_dependent_pbe0": 6.094, "dielectric_dependent_pbe0_with_vibrations": 6.062}, "cations": {"Ta": {"anions_around": 5.643, "median_bond_angstrom": 1.949}, "Tm": {"anions_around": 6.9, "median_bond_angstrom": 2.261}}, "largest_force_left_ev_angstrom": 0.04, "structure_from_learned_potential": {"lattice_angstrom": [[11.041, 0.0, 0.0], [0.0, 11.041, 0.0], [0.0, 0.0, 11.041]], "sites_fractional": [["Ta", 0.0634, 0.4867, 0.9828], ["O", 0.7252, 0.565, 0.1509], ["O", 0.4634, 0.2348, 0.1407], ["O", 0.9386, 0.5288, 0.6529], ["Ta", 0.2054, 0.7904, 0.5732], ["Tm", 0.3457, 0.5155, 0.4953], ["Tm", 0.897, 0.8643, 0.7149], ["Tm", 0.5702, 0.5486, 0.0019], ["O", 0.2688, 0.7448, 0.2316], ["O", 0.0483, 0.8391, 0.2549], ["O", 0.5606, 0.9475, 0.2386], ["Tm", 0.4952, 0.0236, 0.5659], ["O", 0.6462, 0.0562, 0.0609], ["O", 0.579, 0.1908, 0.6609], ["O", 0.739, 0.935, 0.8214], ["Tm", 0.9773, 0.9839, 0.3651], ["Tm", 0.3494, 0.9736, 0.8772], ["O", 0.4642, 0.9358, 0.7295], ["Ta", 0.0379, 0.1591, 0.1152], ["O", 0.7821, 0.8573, 0.0867], ["O", 0.3355, 0.8753, 0.5044], ["O", 0.1598, 0.1343, 0.978], ["O", 0.1739, 0.4075, 0.5144], ["O", 0.0907, 0.8067, 0.7019], ["Tm", 0.3404, 0.4077, 0.1493], ["Ta", 0.61, 0.5837, 0.2911], ["O", 0.1158, 0.9707, 0.5149], ["O", 0.1983, 0.0309, 0.7439], ["Tm", 0.8291, 0.3942, 0.2398], ["Ta", 0.7408, 0.1216, 0.7015], ["Ta", 0.0658, 0.1026, 0.8333], ["O", 0.0506, 0.6517, 0.0596], ["O", 0.2378, 0.4973, 0.3032], ["O", 0.9001, 0.0713, 0.1625], ["Ta", 0.2016, 0.894, 0.1852], ["Ta", 0.606, 0.8624, 0.095], ["O", 0.2585, 0.2775, 0.28], ["Tm", 0.7002, 0.1094, 0.2545], ["O", 0.7248, 0.2802, 0.1022], ["O", 0.7188, 0.178, 0.8699], ["Ta", 0.1692, 0.1223, 0.5683], ["O", 0.1071, 0.2301, 0.7016], ["O", 0.3215, 0.4417, 0.7311], ["O", 0.0043, 0.9465, 0.898], ["O", 0.17, 0.387, 0.0566], ["Tm", 0.1041, 0.4321, 0.6974], ["Tm", 0.8315, 0.6731, 0.0215], ["O", 0.1491, 0.5707, 0.8461], ["O", 0.6876, 0.4595, 0.6631], ["O", 0.0799, 0.1988, 0.4446], ["O", 0.7619, 0.5263, 0.8865], ["O", 0.9065, 0.7084, 0.8411], ["Tm", 0.1015, 0.6449, 0.2755], ["O", 0.5097, 0.4844, 0.1856], ["O", 0.7216, 0.7103, 0.364], ["Tm", 0.4381, 0.8157, 0.3375], ["Ta", 0.5658, 0.2063, 0.0027], ["O", 0.71, 0.9905, 0.5937], ["O", 0.5411, 0.725, 0.1808], ["O", 0.791, 0.2434, 0.3512], ["O", 0.6484, 0.7211, 0.9642], ["O", 0.4481, 0.1419, 0.9056], ["O", 0.5657, 0.8653, 0.4781], ["O", 0.1387, 0.6997, 0.4545], ["O", 0.3005, 0.7628, 0.8465], ["O", 0.9042, 0.856, 0.5164], ["Tm", 0.5128, 0.3769, 0.719], ["O", 0.6948, 0.4621, 0.3727], ["Ta", 0.339, 0.5971, 0.8206], ["Ta", 0.7374, 0.845, 0.4652], ["O", 0.2964, 0.653, 0.6335], ["Ta", 0.7959, 0.5767, 0.7208], ["O", 0.7367, 0.7317, 0.6565], ["Tm", 0.1059, 0.7695, 0.8946], ["O", 0.9998, 0.4816, 0.3281], ["O", 0.509, 0.6034, 0.7957], ["O", 0.3681, 0.536, 0.9817], ["Tm", 0.8122, 0.3416, 0.9353], ["O", 0.0148, 0.2856, 0.2206], ["O", 0.4817, 0.3927, 0.5302], ["Tm", 0.82, 0.019, 0.9744], ["O", 0.4946, 0.889, 0.97], ["O", 0.2127, 0.8944, 0.0192], ["O", 0.8063, 0.2418, 0.6124], ["O", 0.3325, 0.972, 0.2621], ["O", 0.5749, 0.3635, 0.9207], ["O", 0.9155, 0.4562, 0.0652], ["O", 0.7842, 0.9619, 0.3502], ["Ta", 0.1236, 0.3623, 0.3565], ["O", 0.5615, 0.1518, 0.3974], ["O", 0.3263, 0.1349, 0.5126], ["Tm", 0.6636, 0.3052, 0.4882], ["O", 0.9949, 0.3917, 0.8565], ["O", 0.473, 0.6259, 0.3933], ["Tm", 0.5913, 0.8098, 0.7965], ["O", 0.9196, 0.0727, 0.7327], ["O", 0.1227, 0.0565, 0.2226], ["Tm", 0.3942, 0.1459, 0.3068], ["O", 0.9439, 0.1816, 0.9595]]}, "structure_after_r2scan": {"lattice_angstrom": [[11.046, -0.082, 0.083], [-0.082, 11.045, 0.037], [0.083, 0.037, 11.006]], "sites_fractional": [["Ta", 0.0626, 0.4826, 0.9842], ["O", 0.7223, 0.562, 0.1492], ["O", 0.4585, 0.2328, 0.1384], ["O", 0.9356, 0.5303, 0.6496], ["Ta", 0.2058, 0.7936, 0.5725], ["Tm", 0.3497, 0.5108, 0.5065], ["Tm", 0.899, 0.8631, 0.7137], ["Tm", 0.5677, 0.5498, 0.0021], ["O", 0.2675, 0.7491, 0.2352], ["O", 0.0507, 0.8465, 0.2582], ["O", 0.5697, 0.938, 0.2427], ["Tm", 0.4965, 0.0212, 0.5639], ["O", 0.6445, 0.0546, 0.0603], ["O", 0.5818, 0.1864, 0.6605], ["O", 0.7411, 0.9365, 0.82], ["Tm", 0.9806, 0.9938, 0.3663], ["Tm", 0.3494, 0.9769, 0.8778], ["O", 0.4646, 0.9369, 0.7308], ["Ta", 0.0467, 0.1675, 0.113], ["O", 0.7831, 0.8585, 0.0846], ["O", 0.3369, 0.8802, 0.5018], ["O", 0.1664, 0.1279, 0.9742], ["O", 0.1726, 0.4116, 0.5132], ["O", 0.093, 0.8077, 0.703], ["Tm", 0.3347, 0.4073, 0.1453], ["Ta", 0.607, 0.5812, 0.2907], ["O", 0.1171, 0.9719, 0.5157], ["O", 0.2018, 0.0332, 0.7407], ["Tm", 0.8272, 0.3931, 0.2407], ["Ta", 0.7441, 0.118, 0.7016], ["Ta", 0.0681, 0.1025, 0.8332], ["O", 0.0509, 0.6476, 0.0613], ["O", 0.226, 0.5004, 0.2892], ["O", 0.9088, 0.075, 0.1583], ["Ta", 0.2047, 0.8988, 0.1861], ["Ta", 0.607, 0.8604, 0.0925], ["O", 0.2566, 0.2823, 0.2834], ["Tm", 0.699, 0.1077, 0.2543], ["O", 0.7232, 0.2753, 0.1038], ["O", 0.7219, 0.176, 0.8703], ["Ta", 0.1693, 0.1243, 0.5695], ["O", 0.1093, 0.2334, 0.7036], ["O", 0.3234, 0.4458, 0.7233], ["O", 0.0039, 0.9451, 0.8956], ["O", 0.1597, 0.3679, 0.0522], ["Tm", 0.1008, 0.436, 0.6961], ["Tm", 0.8314, 0.6731, 0.0211], ["O", 0.15, 0.5688, 0.8471], ["O", 0.6856, 0.4536, 0.6709], ["O", 0.0782, 0.1983, 0.4457], ["O", 0.7591, 0.5289, 0.8904], ["O", 0.909, 0.7071, 0.8411], ["Tm", 0.0963, 0.6495, 0.2774], ["O", 0.5035, 0.4825, 0.1869], ["O", 0.719, 0.7095, 0.3613], ["Tm", 0.44, 0.8134, 0.3369], ["Ta", 0.5654, 0.2044, 0.0041], ["O", 0.7111, 0.9899, 0.5906], ["O", 0.5388, 0.7206, 0.1778], ["O", 0.7902, 0.241, 0.3524], ["O", 0.6498, 0.7237, 0.9644], ["O", 0.4505, 0.1478, 0.8987], ["O", 0.5663, 0.8581, 0.4834], ["O", 0.1378, 0.7009, 0.4569], ["O", 0.3007, 0.763, 0.8479], ["O", 0.903, 0.8567, 0.5149], ["Tm", 0.5096, 0.3639, 0.7249], ["O", 0.6892, 0.4589, 0.3716], ["Ta", 0.3394, 0.5994, 0.8186], ["Ta", 0.7381, 0.8455, 0.4614], ["O", 0.2969, 0.6571, 0.6342], ["Ta", 0.794, 0.5754, 0.7222], ["O", 0.737, 0.7289, 0.6599], ["Tm", 0.106, 0.7692, 0.8959], ["O", 0.993, 0.4845, 0.3316], ["O", 0.5094, 0.6102, 0.7997], ["O", 0.3642, 0.5294, 0.9787], ["Tm", 0.8082, 0.3427, 0.9349], ["O", 0.0122, 0.2861, 0.2272], ["O", 0.4835, 0.3872, 0.5361], ["Tm", 0.8241, 0.0215, 0.9739], ["O", 0.4937, 0.8907, 0.9707], ["O", 0.2119, 0.8929, 0.0195], ["O", 0.8095, 0.2414, 0.6132], ["O", 0.3403, 0.9736, 0.2579], ["O", 0.5801, 0.3631, 0.9239], ["O", 0.9133, 0.4534, 0.0655], ["O", 0.7887, 0.9637, 0.3479], ["Ta", 0.1186, 0.3667, 0.3556], ["O", 0.5592, 0.1496, 0.3964], ["O", 0.3269, 0.1378, 0.5135], ["Tm", 0.6647, 0.3018, 0.4911], ["O", 0.9888, 0.3984, 0.855], ["O", 0.471, 0.623, 0.3955], ["Tm", 0.5911, 0.811, 0.7956], ["O", 0.9224, 0.0712, 0.73], ["O", 0.1317, 0.0647, 0.2203], ["Tm", 0.3886, 0.1496, 0.3106], ["O", 0.9512, 0.1858, 0.9563]]}, "run_times": ["r²SCAN and HSE06 on the channel's crystal in our DFT code (4 atoms): 11 s on 16 vCPUs (Intel Xeon).", "melt, quench and vibrations of the glass with PET-MAD, 6 runs (99 atoms): 1,842 to 2,835 s each on 4 vCPUs (AMD EPYC).", "r²SCAN relaxation of the glass in our DFT code, 6 runs (99 atoms): 150 to 745 s each on 16 vCPUs (AMD EPYC, Intel Xeon).", "levels of the glass in our DFT code, once with HSE06 and twice with dielectric-dependent PBE0, 6 runs (99 atoms): 195 to 895 s each on 16 vCPUs (AMD EPYC, Intel Xeon).", "melt and quench of the insulator on the channel with PET-MAD, 10 runs (281 atoms): 916 to 1,679 s each on 16 vCPUs (AMD EPYC, Intel Xeon).", "r²SCAN relaxation of the stack in our DFT code, 10 runs (371 atoms): 413 to 1,656 s each on 16 vCPUs (Intel Xeon)."]}